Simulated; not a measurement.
{"formula": "AlV3O9", "space_group": "C2/c", "property": "point defect", "of": {"defect": "interstitial H"}, "method": {"name": "HSE06 supercell at one k-point, with the atoms held where r²SCAN left them after a search in PBEsol, and corrected for its size", "program": "VASP 6.6.1, with our DFT code for the band gap and the permittivities, and pydefect 0.10.1 for the correction"}, "notes": ["Charges from +1 to −1 were calculated, in a supercell of 78 atoms whose images lie 9.8 Å apart. There, at one mean-value k-point, away from Γ, VASP relaxed eleven defect structures with PBEsol, and then, with r²SCAN, the best at each charge that the defect held. A relaxation stops, often at its first step in the second functional, once it is predicted to gain under 4 meV more in the first or 8 meV in the second, and that gain is counted. One that runs out of steps may have up to 50 meV left. The size correction (after Kumagai and Oba) uses a static permittivity of 8.2 to 9.3 by axis.", "Only its likeliest places were calculated, so a lower one may have been missed. Only the nearest neighbours are listed, so longer bonds may be left out.", "In such a compound of V, HSE06's gap may be too wide as well as too narrow, and the levels' depths err with it.", "The remaining notes are on the crystal's structure and ground state.", "In our tests on thirteen oxides of pentavalent V, the gap in r²SCAN was from 13% narrower than the measured one to 30% wider, and more often wider."], "caution": "Some of these results are doubtful; see the notes after them.", "structure": {"cell": {"a": 13.834, "b": 6.854, "c": 9.838, "beta": 125.85}, "sites": [["Al", "4c", 0.25, 0.25, 0], ["V", "4e", 0, 0.4858, 0.25], ["V", "8f", 0.1248, 0.1031, 0.1823], ["O", "4a", 0, 0, 0], ["O", "8f", 0.0734, 0.3337, 0.1939], ["O", "8f", 0.1033, 0.3762, 0.9076], ["O", "8f", 0.1693, 0.0355, 0.8476], ["O", "8f", 0.2333, 0.1294, 0.1586]], "relaxed_in": "r²SCAN", "starting_structure": "a calculated one from the Alexandria database"}, "values": {"host_band_gap_eV": 3.9, "transition_levels": [{"charges": "+1/0", "above_valence_band_eV": 2.48, "below_conduction_band_eV": 1.41}]}, "ground_state": {"method": "r²SCAN", "program": "our DFT code", "energy_above_hull_meV_per_atom": 7, "magnetic_order": "none"}, "notes_on_the_results": {"notes": ["VASP then ran HSE06 on three of the defect's structures and on the perfect cell, with the atoms held. Those are the states that were stable in r²SCAN or might become so, and the hybrid hasn't tested any other charge. The valence-band top is the perfect cell's highest level, moved by r²SCAN's step from its k-point to the true top, and the gap of 3.9 eV is HSE06's by our DFT code.", "As the Fermi level rises through the gap, the defect's charge goes from +1 to 0. (+1/0) lies 2.48 eV above the valence-band top and 1.41 eV below the conduction-band bottom. No negative state was found to be stable in the gap.", "Counting from the valence-band top, the study from r²SCAN's energies, in the same gap, has (+1/0) at 2.74 eV.", "At a charge of +1, it has 1 O at 1.03 Å. At a charge of 0, with one unpaired electron and 76% of the atoms' spin on one V, it has 1 O at 0.99 Å.", "At a charge of 0, HSE06 leaves a force of 1.1 eV/Å, net of any in the perfect cell, on an atom, so that state might gain up to some tenths of an eV by relaxing.", "In r²SCAN the lowest state at a charge of −1 came from the proton's own structure, and lies 0.27 eV below the best from the other starting structures. From +1 to that state the H stays bonded to O, and the highest filled orbital then has its largest share, 19%, on one V."], "on_the_method": {"known_error": "This sort of defect wasn't checked systematically, but donors' levels deeper than 0.1 eV were 0.3 eV from measured ones on average, and anion vacancies' 0.5 eV."}}, "run_times": {"this_property": ["Our DFT code, r²SCAN single point (26 atoms, 30 k-points): 6 s on 4 vCPUs (AMD EPYC 9R45).", "Our DFT code, HSE06 single point with band energies (26 atoms, 30 k-points, bands at 2 k-points): 2.6 min on 16 vCPUs (AMD EPYC).", "Our DFT code, r²SCAN single point with band energies (26 atoms, 60 k-points, bands at 4 k-points): 9 s on 16 vCPUs (AMD EPYC).", "Our DFT code, r²SCAN DFPT Γ-point phonons, permittivity and Born charges with their ground state (26 atoms, 45 k-points, further k-points of its own for the field's response): 61 s on 16 vCPUs (AMD EPYC).", "pydefect, finite-size charge corrections, 14 runs: 2 to 3 s each on 4 vCPUs, summing to 34 s.", "Its runs, timed or not, include those on the perfect crystal, and the semilocal search for the defect's structures."]}}